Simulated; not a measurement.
{"formula": "TbCrO4", "space_group": "I4_122", "property": "lattice thermal conductivity", "of": {"temperature_K": 600}, "method": {"name": "the phonons' Boltzmann equation with three-phonon, four-phonon and isotope scattering but none by spins, and wave-like tunnelling between branches, on forces from r²SCAN+U", "program": "Our DFT code, phono3py 4.13 and FourPhonon 1.3, with our own scripts for the force constants", "known_error": "Our test against measurement left out runs that failed such a check."}, "notes": ["The forces are those of the ferromagnetic state that was calculated, at 0 K. Heat that the spins carry is left out, and so is their scattering of phonons. That scattering would lower the lattice's part, above all where the spins are disordered. In our test at 300 K, MnF₂, MnO and MnTe, and NiO and Fe₂O₃ with a U, came out at 0.7 to 1.4 times their measured conductivities, but Cr₂O₃ at 3.4 times.", "Wavevectors q are in the reciprocal axes of the conventional cell.", "Our tests of these vibrations against measurement had no crystal with a partly filled 4f shell in the core.", "The remaining notes are on the crystal's structure and ground state.", "Tb is calculated as trivalent, with its 4f electrons held in the core, so their moment and levels are left out. Its PAW file is pslibrary's, regenerated with an added f projector that was set by agreement with VASP.", "Tb's filled 4f level can really lie above the anions' bands, and narrow the gap greatly.", "r²SCAN+U can choose the wrong magnetic order, or give one to a crystal that really has none.", "With a U, an order of the d orbitals can distort a crystal far more than it really does."], "caution": "Some of these results are doubtful; see the notes after them.", "structure": {"cell": {"a": 7.14, "c": 6.255}, "sites": [["Tb", "4a", 0, 0, 0], ["Cr", "4b", 0, 0, 0.5], ["O", "16g", 0.005, 0.6822, 0.9235]], "relaxed_in": "r²SCAN+U (U = 1 eV on Cr)", "starting_structure": "a measured one from the Crystallography Open Database"}, "values": {"conductivity_W_per_m_K": null}, "ground_state": {"method": "r²SCAN+U", "program": "our DFT code", "energy_above_hull_meV_per_atom": 0, "magnetic_order_without_4f_moments": "ferromagnetic"}, "notes_on_the_results": {"notes": ["Those differ slightly, which adds to the error of any difference between the runs, and can by itself fail a check.", "The conductivity isn't settled, since the fitted force constants miss the harmonic forces by 7.4%, where the limit is 5%. That is a failure of the fit, which in a magnet or a metal can come of the electrons changing their state as the atoms move.", "The fitted force constants miss the cubic forces by 28.3%, where the limit is 25%. That is a failure of the fit, which in a magnet or a metal can come of the electrons changing their state as the atoms move. The solution itself came to 3.07 W/(m K), as a mean over directions. That and the figures below may be far off, and count as no values. The force constants were fitted to the forces in 114 randomly displaced supercells, with Born charges found by perturbation theory in our DFT code with PBEsol+U, on the crystal as relaxed in that, with a U of 2.8 eV on Cr.", "By direction, the solution came to 2.62 W/(m K) in the plane of a and b, and 3.99 along c.", "The heat capacity is 2.86 MJ/(m³ K). In displacements as large as classical thermal motion's, the cubic forces are 23% of the harmonic ones. The strongest bonds set that figure, which says little of a loosely held atom. Over all the modes, most of which carry little heat, the phonons' widths are on average 5.6% of their frequencies. Four-phonon collisions make 13% of the scattering of those that carry the heat.", "Half of the heat is carried by phonons below 65 cm⁻¹, and nine tenths below 227, in a spectrum that reaches 944 and whose widest gap runs from 451 to 724. Half is carried by free paths of over 12 nm, in modes that hold 1.3% of the heat capacity. Half is carried by phonons that are faster than 3.0 km/s, and half by those that live longer than 3.4 ps. These medians follow whichever modes still carry the heat, so more scattering can raise them.", "By frequency, in steps of 100 cm⁻¹ from zero, the shares of the heat are 75, 14, 2, 3, 0, 0, 0 and 3%, with 3% above 800. By branch, counted from the lowest at each wavevector, the first 6 carry 30, 26, 20, 1, 2 and 3%, and the other 30 together 17%.", "These are the 8 modes with the largest shares of the heat on this mesh of 686 wavevectors, each with its number of equivalent wavevectors, its frequency, speed and lifetime, and their joint share: branch 3 at q = (1/7, 0, 1/7), ×8, 65 cm⁻¹, 6.4 km/s, 6.1 ps, 4.7%; branch 3 at q = (1/7, 0, 0), ×4, 43 cm⁻¹, 6.2 km/s, 8.0 ps, 3.1%; branch 3 at q = (1/7, 1/7, 1/7), ×8, 72 cm⁻¹, 5.9 km/s, 5.1 ps, 3.0%; branch 1 at q = (1/7, 0, 1/7), ×8, 24 cm⁻¹, 2.7 km/s, 19 ps, 2.5%; branch 3 at q = (0, 0, 1/7), ×2, 57 cm⁻¹, 7.2 km/s, 8.0 ps, 2.5%; branch 2 at q = (1/7, 0, 0), ×4, 20 cm⁻¹, 2.8 km/s, 30 ps, 2.5%; branch 2 at q = (1/7, 0, 1/7), ×8, 40 cm⁻¹, 4.0 km/s, 8.2 ps, 2.4%; branch 1 at q = (2/7, 1/7, 1/7), ×16, 47 cm⁻¹, 4.0 km/s, 4.7 ps, 2.0%. The modes nearest Γ also stand for the longer waves that the mesh misses, so their shares, and those of the lowest frequencies, depend on the mesh.", "It would be 17% higher without four-phonon scattering, the same with one isotope of each element, and 1% higher by relaxation times. Tunnelling between modes gives 16% of it, or 0.49 W/(m K), which is left out of the shares of the heat above. Our own correction for the longest sound waves, which phono3py's mesh samples poorly, gives 10% of the conductivity. In grains of 100 nm, whose walls scatter every phonon, it is 2.63 W/(m K), or 86% as much. That includes 0.49 W/(m K) of tunnelling, which was calculated again with the walls' scattering added to the modes' widths. Of the heat in those grains, tunnelling aside, half is carried below 72 cm⁻¹ and nine tenths below 303, and the lowest three branches carry 73%. With tunnelling, the conductivity within such a grain is 2.26 W/(m K) along a, 2.26 along b and 3.38 along c. Tunnelling isn't calculated again for the mean values without four-phonon scattering and with one isotope of each element, but is held at 0.49 W/(m K).", "By the fitted force constants, the lowest optical mode at Γ is 89 cm⁻¹, moving the atoms mostly perpendicular to c, with 99% of its kinetic energy on O; and the lowest mode of the waves that double the cell, at the zone-boundary point q = (0, 0, 1), is 51 cm⁻¹, moving the atoms mostly perpendicular to c, with 65% of its kinetic energy on Tb, 18% on Cr and 17% on O. A mode can be low because its atoms are heavy, so these shares needn't show which atom is held most loosely.", "At 600 K its phonons are strongly damped. Heat then also shifts their frequencies, which is left out, and can change the value by a third or more. The 4f levels of Tb, which scatter phonons and hold heat in a real crystal, are left out.", "A separate calculation of its harmonic spectrum, by frozen waves, found no imaginary mode at its own wavevectors.", "The remaining notes are on the crystal's structure and ground state.", "The crystal's structure is within 0.1 Å of space group I4_1/amd.", "The crystal's relaxation began in space group I4_1/amd with 12 atoms in the primitive cell, and didn't keep that symmetry.", "In our tests on oxides of tetravalent or pentavalent Cr, so narrow a gap in r²SCAN with a U was typically a quarter of HSE06's. So it may be several times too narrow, though the only one that we could set against measurement was too wide."]}, "run_times": {"this_property": ["Drawing of randomly displaced supercells: 2 s on 4 vCPUs (AMD EPYC).", "Our DFT code, r²SCAN+U single point, 118 runs (spin-polarised): from 62 s (48 atoms, 3×3×3 k-mesh) to 12 min (48 atoms, 50 k-points) on 16 vCPUs, summing to 6.3 h.", "Our DFT code, r²SCAN+U single point, with its SCF unconverged, 3 runs (60 atoms, spin-polarised): from 10 min (3×3×3 k-mesh) to 13 min (25 k-points) on 16 vCPUs (AMD EPYC), summing to 35 min.", "Our DFT code, r²SCAN+U single point, 3 runs (60 atoms, spin-polarised): from 15 min (25 k-points) to 18 min (3×3×3 k-mesh) on 32 vCPUs (AMD EPYC), summing to 50 min.", "Our DFT code, r²SCAN+U single point (36 atoms, 50 k-points, spin-polarised): 11 min on 16 vCPUs (AMD EPYC).", "Our DFT code, PBEsol+U single point, 5 runs (12 atoms, spin-polarised): from 3 s (32 k-points, light settings) to 34 s (256 k-points) on 4 vCPUs (AMD EPYC), summing to 57 s.", "Our DFT code, PBEsol+U search for the lowest filling of the orbitals, 2 runs (12 atoms, 3×3×3 k-mesh, spin-polarised, light settings): 6 to 35 s each on 4 vCPUs (AMD EPYC).", "Our DFT code, PBEsol+U relaxation (12 atoms, 5×5×5 k-mesh, spin-polarised, 8 steps): 1.7 min on 4 vCPUs (AMD EPYC).", "Our DFT code, PBEsol+U relaxation (12 atoms, 256 k-points, spin-polarised, 2 steps): 20 s on 16 vCPUs (AMD EPYC).", "Our DFT code, PBEsol+U single point with band energies (12 atoms, 256 k-points, bands at 97 k-points, spin-polarised): 19 s on 16 vCPUs (AMD EPYC).", "Our DFT code, PBEsol+U single point with band energies (12 atoms, 256 k-points, bands at 36 k-points, spin-polarised): 30 s on 4 vCPUs (AMD EPYC).", "Our DFT code, PBEsol+U DFPT permittivity and Born charges with their ground state (12 atoms, 256 k-points, 256-point k-mesh for the field's response in a reduced basis, 1,152-point k-mesh for the sum of the electric susceptibility, spin-polarised): 5.0 min on 16 vCPUs (AMD EPYC).", "phono3py and FourPhonon, phonon Boltzmann transport with three-phonon scattering and randomly sampled four-phonon processes, after a fit of force constants to given forces (12 atoms, 686 three-phonon q-points): 5.2 min on 16 vCPUs (AMD EPYC).", "Together these used 143 vCPU-hours."]}}